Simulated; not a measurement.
{"formula": "RhCu", "space_group": "P4/nmm", "property": "plasma frequency and Fermi velocity", "method": {"name": "r²SCAN", "program": "The DFT code and BoltzTraP2 26.3.1", "known_error": "In our tests on 28 metals, its plasma frequencies missed the measured ones by 13% in the median and were mostly too high, most of all in the magnets Fe and FeSn, at 1.7 and 2.6 times the measured."}, "notes": ["BoltzTraP2 interpolated the bands from 2268 irreducible k-points. The sums over the Fermi surface are at 300 K, without spin–orbit coupling. The plasma frequency is Drude's, unscreened. All electrons are taken to have one mean free path λ, which isn't calculated. Correlations that make electrons heavier are left out."], "caution": "The crystal's structure or ground state is in some doubt; see the notes after the results.", "structure": {"origin_choice": 2, "cell": {"a": 2.685, "c": 7.053}, "sites": [["Rh", "2c", 0.25, 0.25, 0.129], ["Cu", "2c", 0.25, 0.25, 0.6139]], "relaxed_in": "r²SCAN", "starting_structure": "a calculated one from the Alexandria database"}, "values": {"plasma_frequency_eV": 4.92, "rms_fermi_velocity_1e5_m_per_s": 3.72, "resistivity_times_mean_free_path_1e-16_ohm_m2": 8.46, "lowest_plasma_frequency_eV": 4.55, "highest_plasma_frequency_eV": 5.1, "resistivity_times_mean_free_path_along_best_axis_1e-16_ohm_m2": 7.88, "resistivity_times_mean_free_path_along_worst_axis_1e-16_ohm_m2": 9.95}, "ground_state": {"method": "r²SCAN", "program": "dft", "energy_above_hull_meV_per_atom": 35, "magnetic_order": "none"}, "notes_on_the_results": {"notes": ["The plasma frequency is 5.10 eV in the ab plane and 4.55 along c, with a root mean square of 4.92. On their own k-mesh, these sums have 0.85 states per eV and atom at the Fermi level.", "The resistivity times λ is 7.88 × 10⁻¹⁶ Ω m² in the ab plane and 9.95 along c, with a harmonic mean of 8.46.", "The remaining notes are on the crystal's structure and ground state.", "Learned potentials relaxed some other structures of this formula and put them higher, and DFT didn't calculate them, so one may still be lower."]}, "run_times": {"this_property": ["r²SCAN single point with band energies, 6 runs (4 atoms, 864 k-points): from 11 s (bands at 355 k-points) to 16 s (bands at 845 k-points) on 4 vCPUs (AMD EPYC), summing to 81 s.", "r²SCAN single point with band energies, 2 runs (4 atoms, 864 k-points, bands at 1,134 k-points): 8 s each on 16 vCPUs (AMD EPYC).", "BoltzTraP2, band interpolation and Boltzmann transport, 4 runs (4 atoms, 9 bands): from 10 s (147 irreducible k-points) to 46 s (2,268 irreducible k-points) on 4 vCPUs (Intel Xeon), summing to 84 s.", "Together these used 15 vCPU-minutes."]}}